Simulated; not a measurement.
{"formula": "Ag6Zn5In", "space_group": "Cmmm", "property": "Bader charges", "method": {"name": "r²SCAN, with Bader's analysis of the density", "program": "our DFT code", "known_error": "In our tests on over 100 crystals, our DFT code's and VASP's mean charges of an element differed by 0.01 e in the median, and by about 0.3 e at most, in perchlorates, where our DFT code's match a calculation with all the electrons."}, "notes": ["A Bader charge is not an oxidation state: in a salt it's usually smaller, and in an alloy it also counts how the atoms share the space.", "Our own script averages the atoms' charges, and gives any maximum of the density on a bond between two like atoms of a non-metal or metalloid to those atoms.", "Electrons between the atoms, as in an electride, count as an atom's unless the density has a maximum there."], "values": {"mean_charges_e": {"Ag": -0.29, "Zn": 0.28, "In": 0.34}, "mean_basin_volumes_Å3": {"Ag": 18.1, "Zn": 13.6, "In": 18.2}}, "structure": {"cell": {"a": 4.268, "b": 12.853, "c": 7.11}, "sites": [["Ag", "4k", 0, 0, 0.229], ["Ag", "8n", 0, 0.3293, 0.2439], ["Zn", "2b", 0.5, 0, 0], ["Zn", "4i", 0, 0.1683, 0], ["Zn", "4j", 0, 0.1686, 0.5], ["In", "2c", 0.5, 0, 0.5]], "relaxed_in": "r²SCAN", "starting_structure": "a calculated one from the Alexandria database"}, "ground_state": {"method": "r²SCAN", "program": "our DFT code", "energy_above_hull_meV_per_atom": 38, "magnetic_order": "none"}, "run_times": {"this_property": ["Our DFT code, r²SCAN single point with Bader charges (12 atoms, 480 k-points): 22 s on 16 vCPUs (AMD EPYC)."]}}